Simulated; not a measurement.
{"formula": "GaAsO4", "space_group": "P3_121", "property": "the elastic constants, and the bulk, shear and Young's moduli", "method": {"name": "small strains, starting from the crystal as relaxed in RPBE", "program": "our DFT code", "run_in": "RPBE", "as_run": ["Our DFT code strained the relaxed crystal, in RPBE."], "in_general": "The cell is strained slightly along each independent direction, its atoms are relaxed, and the elastic constants are read from the stresses, in the ground state's own method and magnetic order. The moduli are Hill's means for a dense polycrystal at 0 K. They say how a perfect crystal gives at first, and nothing of when it yields or breaks. Our DFT code, VASP or ABINIT gives the forces and stresses, and our own scripts fit the constants to them. Outside our DFT code they also relax the atoms, and they correct VASP's stress for its cutoff."}, "notes": ["Our DFT code strained the relaxed crystal, in RPBE."], "values": {"bulk_modulus_in_GPa": 34, "shear_modulus_in_GPa": 24, "Young's_modulus_in_GPa": 58}, "structure": {"cell": {"a": 5.218, "c": 11.79}, "sites": [["Ga", "3a", 0.4606, 0, "1/3"], ["As", "3b", 0.461, 0, "5/6"], ["O", "6c", 0.0963, 0.6974, 0.2802], ["O", "6c", 0.1224, 0.7173, 0.7913]], "relaxed_in": "RPBE", "starting_structure": "a measured one from the Crystallography Open Database"}, "notes_on_the_results": {"notes": ["Elastic constants in GPa (atoms relaxed under strains of about 1%, x along a and y in the plane of a and b): C₁₁ = 55.0, C₁₂ = 17.5, C₁₃ = 22.6, C₃₃ = 79.3, C₄₄ = 30.6, C₁₄ = 1.0.", "A polycrystal, by Hill's mean: bulk modulus 34.3 GPa, shear modulus 23.7 GPa, Young's modulus 57.9 GPa, Poisson's ratio 0.22."]}, "run_times": {"this_calculation": ["Our DFT code, RPBE relaxation in a fixed cell for the elastic constants, 4 runs (18 atoms, 72 k-points, 5 steps): 11 to 17 s each on 16 vCPUs (AMD EPYC), summing to 51 s.", "Our DFT code, RPBE relaxation in a fixed cell for the elastic constants (18 atoms, 72 k-points, 3 steps): 14 s on 4 vCPUs (AMD EPYC).", "Together these used 15 vCPU-minutes."]}}